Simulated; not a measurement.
{"formula": "Ti5RhGa6", "space_group": "Immm", "property": "electric field gradients and quadrupole couplings", "method": {"name": "r²SCAN", "program": "dft", "known_error": "In our tests on 74 crystals, 83 quadrupole couplings of various elements lay typically 10% from the measured ones, and within 25% four times in five, though small ones can be far off."}, "notes": ["The gradients are for atoms at rest. Vzz is the tensor's principal value of largest size. A coupling is the size of eQVzz/h, for the isotope's tabulated quadrupole moment Q (Stone, IAEA, INDC(NDS)-0833, 2021). A site's number counts its element's sites in the structure's order."], "caution": "Some of these results are doubtful; see the notes after them.", "values": {"sites": {"Ti1": {"Vzz_1e21_V_per_m2": 5.57, "asymmetry": 0.07, "isotope": "49Ti", "quadrupole_coupling_size_MHz": 33.3, "highest_NQR_line_MHz": 7.12}, "Ti2": {"Vzz_1e21_V_per_m2": 3.1, "asymmetry": 0.19, "isotope": "49Ti", "quadrupole_coupling_size_MHz": 18.5, "highest_NQR_line_MHz": 3.96}, "Ti3": {"Vzz_1e21_V_per_m2": 3.41, "asymmetry": 0.5, "isotope": "49Ti", "quadrupole_coupling_size_MHz": 20.3, "highest_NQR_line_MHz": 4.25}, "Rh": {"Vzz_1e21_V_per_m2": 7.75, "asymmetry": 0.35}, "Ga1": {"Vzz_1e21_V_per_m2": -5.75, "asymmetry": 0.52, "Vzz_axis": "along b", "isotope": "69Ga", "quadrupole_coupling_size_MHz": 23.8, "highest_NQR_line_MHz": 12.4}, "Ga2": {"Vzz_1e21_V_per_m2": -8.26, "asymmetry": 0.35, "Vzz_axis": "at 47° to its shortest bond (to Ti)", "isotope": "69Ga", "quadrupole_coupling_size_MHz": 34.2, "highest_NQR_line_MHz": 17.4}}}, "structure": {"cell": {"a": 3.951, "b": 7.684, "c": 12.027}, "sites": [["Ti", "2a", 0, 0, 0], ["Ti", "4i", 0, 0, 0.3323], ["Ti", "4j", 0.5, 0, 0.1613], ["Rh", "2d", 0.5, 0, 0.5], ["Ga", "4h", 0, 0.2414, 0.5], ["Ga", "8l", 0, 0.2546, 0.1665]], "relaxed_in": "r²SCAN", "starting_structure": "a calculated one from the Alexandria database"}, "ground_state": {"method": "r²SCAN", "program": "dft", "energy_above_hull_meV_per_atom": 94, "magnetic_order": "none"}, "notes_on_the_results": {"notes": ["By Löwdin's projections, Ga1's p orbital along the axis of Vzz holds 0.94 electrons, and the two across it 0.76 each on average; Ga2's p orbital along the axis of Vzz holds 0.98 electrons, and the two across it 0.75 each on average. These counts move charge from anions to cations, so they compare only between sites with like neighbours, and to about 0.03 electron. In our tests such counts followed large changes of a gradient, but not always those of about 10%.", "At Ti1, Ti2, Ti3 and Rh, a coarser mesh of k-points may change the gradient by up to a quarter, or by 0.04 × 10²¹ V/m² where it is small."]}, "run_times": {"this_property": ["r²SCAN single point with electric field gradients, 2 runs (12 atoms): 11 s (540 k-points) and 30 s (1,080 k-points) on 16 vCPUs (Intel Xeon).", "r²SCAN single point (12 atoms, 540 k-points): 24 s on 16 vCPUs (Intel Xeon).", "Together these used 17 vCPU-minutes."]}}